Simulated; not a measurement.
{"formula": "Mg3Hg2Se5", "space_group": "I-4m2", "property": "Seebeck coefficient against doping and temperature", "of": {"carriers": "electrons"}, "method": {"name": "Boltzmann equation at a constant relaxation time, on r²SCAN's bands with spin–orbit coupling and without rVV10", "program": "The DFT code and BoltzTraP2 26.3.1", "known_error": "In our tests on 18 doped crystals with gaps under 1 eV in r²SCAN, it missed 76 measured coefficients by 24 μV/K in the median, and nine in ten by under 100. Our checks add no k-points between the lines that a note describes, so a value can occasionally be off by several times what they show, above all where many bands cross near an edge, as in a supercell."}, "notes": ["Each mass is that of one parabolic band with as many electrons and the same conductivity or Seebeck coefficient. Those are of the electrons alone, and count the undoped crystal's own among them.", "The values without an axis are for grains of all orientations side by side.", "While one sign of carrier conducts, the coefficient depends on how the relaxation time changes with energy, and not on its length. The second set of values has scattering in proportion to the density of states, which in doped crystals missed measurements by more, nearly always falling short, and sometimes had the wrong sign.", "The highest power factor is sought among the dopings of 10¹⁷ to 10²¹ per cm³ that give the coefficient the carriers' own sign, and leave the Fermi level within 0.5 eV of the gap.", "Doping only moves the Fermi level in the static crystal's bands, which is crude at 10²¹ per cm³. Phonon drag and polarons are left out, and whether the crystal can be so doped or so heated isn't calculated.", "The remaining notes are on the crystal's structure and ground state.", "Without spin–orbit coupling, a narrow gap in r²SCAN+rVV10 of a compound of Sb, Te, Hg or Tl can be too wide as well as too narrow."], "caution": "Some of these results are doubtful; see the notes after them.", "values": {"net_doping_per_cm3": [1e+18, 1e+19, 1e+20, 1e+21], "seebeck_coefficient_microvolt_per_K": {"300 K": [-258, -99, -28, null], "600 K": [-352, -171, -55, null], "900 K": [-407, -224, -82, null]}, "seebeck_coefficient_with_scattering_by_density_of_states_microvolt_per_K": {"300 K": [-206, -56, 8, null], "600 K": [-290, -110, 0, null], "900 K": [-341, -154, -16, null]}, "seebeck_coefficient_by_axis_microvolt_per_K": {"a": {"300 K": [-259, -100, -34, null], "600 K": [-356, -175, -66, null], "900 K": [-413, -232, -94, null]}, "c": {"300 K": [-256, -95, 2, null], "600 K": [-343, -159, -4, null], "900 K": [-388, -197, -16, null]}}, "conductivity_over_relaxation_time_1e18_per_ohm_m_s": {"300 K": [0.17, 1.5, 8.8, null], "600 K": [0.14, 1.3, 8.3, null], "900 K": [0.13, 1.2, 7.8, null]}, "conductivity_over_relaxation_time_by_axis_1e18_per_ohm_m_s": {"a": {"300 K": [0.18, 1.6, 11, null], "600 K": [0.16, 1.5, 10, null], "900 K": [0.14, 1.3, 9.8, null]}, "c": {"300 K": [0.13, 1.2, 4.8, null], "600 K": [0.11, 1.0, 4.2, null], "900 K": [0.09, 0.81, 3.6, null]}}, "undoped_seebeck_coefficient_microvolt_per_K": {"600 K": -562, "900 K": -356}, "undoped_seebeck_coefficient_with_scattering_by_density_of_states_microvolt_per_K": {"600 K": -776, "900 K": -511}, "undoped_seebeck_coefficient_by_axis_microvolt_per_K": {"a": {"600 K": -487, "900 K": -306}, "c": {"600 K": -828, "900 K": -553}}, "undoped_conductivity_over_relaxation_time_1e18_per_ohm_m_s": {"600 K": 0.00051, "900 K": 0.018}, "undoped_conductivity_over_relaxation_time_by_axis_1e18_per_ohm_m_s": {"a": {"600 K": 0.0006, "900 K": 0.022}, "c": {"600 K": 0.00034, "900 K": 0.011}}, "undoped_carriers_of_each_sign_per_cm3": {"600 K": 3000000000000000.0, "900 K": 1.2e+17}, "fermi_level_above_the_conduction_band_bottom_eV": {"300 K": [-0.01, 0.09, 0.35, null], "600 K": [-0.08, 0.06, 0.33, null], "900 K": [-0.18, 0.02, 0.31, null]}, "conductivity_mass_in_electron_masses": {"300 K": [0.17, 0.19, 0.32, null], "600 K": [0.2, 0.21, 0.34, null], "900 K": [0.23, 0.24, 0.36, null]}, "seebeck_mass_in_electron_masses": {"300 K": [0.16, 0.16, 0.2, null], "600 K": [0.17, 0.17, 0.2, null], "900 K": [0.18, 0.18, 0.21, null]}, "highest_power_factor_over_relaxation_time_1e10_W_per_m_K2_s": {"300 K": 1.5, "600 K": 4.0, "900 K": 6.6}, "doping_at_that_power_factor_per_cm3": {"300 K": 5e+18, "600 K": 2e+19, "900 K": 3e+19}, "seebeck_coefficient_at_that_power_factor_microvolt_per_K": {"300 K": -134, "600 K": -143, "900 K": -150}, "gap_of_these_bands_eV": 0.94}, "structure": {"cell": {"a": 4.264, "c": 29.909}, "sites": [["Mg", "2a", 0, 0, 0], ["Mg", "4e", 0, 0, 0.4035], ["Hg", "4e", 0, 0, 0.1972], ["Se", "2c", 0, 0.5, 0.25], ["Se", "4f", 0, 0.5, 0.0483], ["Se", "4f", 0, 0.5, 0.6441]], "relaxed_in": "r²SCAN+rVV10", "starting_structure": "a calculated one, made by putting other elements into a structure from the Materials Project or the Crystallography Open Database and relaxing it with the learned potential PET-OMat"}, "ground_state": {"method": "r²SCAN+rVV10", "program": "dft", "energy_above_hull_meV_per_atom": 32, "magnetic_order": "none"}, "notes_on_the_results": {"notes": ["The bands have a gap of 0.94 eV, against a gap of 1.01 eV without spin–orbit coupling.", "The sums count the calculated bands' states within 1.2 eV of the band edges, with BoltzTraP2's limit on the Fermi function's argument (fd._FD_XMAX) set to 60. For the second set, our script finds the mean squared velocity at each energy in bins of 0.005 meV, on up to eight randomly shifted k-meshes.", "BoltzTraP2 interpolated the bands from 440 k-points that symmetry leaves distinct, and misses further points near the edges by about 1 meV. The crystal's lattice planes lie up to 15.0 Å apart, so each k-point near a band edge was put on a line of 16 across the zone, at right angles to those planes. As a check, the sums were repeated with lines of half as many, and with a Fourier series that is smoother from one line to the next, each time with other random shifts. That changes the given tables of Seebeck coefficients and conductivities by 1% or less, with a coefficient's size taken as at least 86 μV/K and at most 500.", "The undoped values hang on the gap, and the coefficient above all on the assumption that electrons and holes have the same relaxation time. At 600 K they hold only for a perfect crystal, since a real one's defects can outnumber so few carriers. At 300 K so few carriers cross the gap that they aren't given.", "A null Seebeck coefficient at one doping is where the Fermi level would lie over 0.5 eV beyond the gap, which wasn't calculated."]}, "run_times": {"this_property": ["r²SCAN single point, 2 runs (10 atoms): 10 s (49 k-points) and 17 s (144 k-points) on 4 vCPUs (AMD EPYC).", "r²SCAN single point with band energies, 4 runs (10 atoms, 49 k-points): from 10 s (bands at 3 k-points) to 15 s (bands at 33 k-points) on 4 vCPUs (AMD EPYC), summing to 49 s.", "r²SCAN+SOC single point with band energies, 6 runs (10 atoms, 49 k-points): from 14 s (bands at 7 k-points) to 3.7 min (bands at 149 k-points) on 16 vCPUs, summing to 9.0 min.", "BoltzTraP2, band interpolation and Boltzmann transport, 3 runs (10 atoms, 12 bands): from 22 s (244 irreducible k-points) to 25 s (440 irreducible k-points) on 4 vCPUs (AMD EPYC), summing to 71 s.", "Together these used 2.6 vCPU-hours."]}}